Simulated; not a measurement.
{"material": "amorphous Al₉₄Nb₆ oxide", "family": "amorphous high-κ oxides", "design": {"base": "Al", "second": "Nb", "second_percent": 6, "third": null, "third_percent": 0, "fourth": null, "fourth_percent": 0, "nitrogen": 0}, "nominal_atomic_percent": {"Al": 36.72, "Nb": 2.34, "O": 60.94}, "method": "One cell of this glass, which learned potentials quenched from the melt and DFT then relaxed. One cell's values scatter about the glass's. Springs kept the hot anions from pairing. So fast a quench leaves more disorder than a real glass has, and the composition may really crystallise or unmix. VASP then calculated the cells in r²SCAN+rVV10 at one k-point, without spin. A cell counts as relaxed if no force is over 0.15 eV/Å. A learned potential proposes how the ions follow a strain or a field, and directions in which it slides are pinned. That can leave one cell's modulus a fifth too high. The moduli are Voigt's averages, an upper bound. Neighbours are counted within 1.32 times the cation's usual distance to its three nearest anions, and their means are over the cations. The mean bond length averages each kind of bond's median. The formation energy is from the elements' crystals and molecules, whose runs had their own cutoff and k-meshes, with no correction. The electrons' responses are plain r²SCAN's. The spectrum is of independent electrons on a finer mesh, with the empty bands raised by HSE06's shift. Tauc's line is fitted where α is 30,000 to 200,000 per cm, and no gap is given where it ends well below the cells' lowest transitions. The index is at 633 nm, from ε∞ in a finite field, with that spectrum's dispersion.", "check_against_measurements": {"summary": "Against measurements on dense films and bulk glasses of oxides and oxynitrides, this method's mean error, and its root-mean-square error in a change, were: density 1% low and 5% (45 cases); Young's modulus 18% low and 21% (29 cases); index 1% high and 3% (34 cases); dielectric constant κ 3% low and 37% (76 cases); Tauc gap 13% low and 23% (31 cases, and 1 with no value). Over amorphous materials of all sorts, they were 1% high and 2% for 50 bond lengths, and 1% high and 13% for 53 coordination numbers. No formation energy or thermal conductivity was compared.", "properties": {"density": {"bar": "met", "least_change_taken_as_resolved": "12%"}, "Young's modulus": {"bar": "missed, with an error in a change of 21% (23% among films), against a bar of 11% and 64% for predicting no change", "least_change_taken_as_resolved": "26%"}, "refractive index": {"bar": "missed, with an error in a change of 4.1% among films, against a bar of 3.5% and 19% for predicting no change", "least_change_taken_as_resolved": "7%"}, "dielectric constant κ": {"bar": "missed, with an error in a change of 37% (45% among films), against a bar of 15% and 90% for predicting no change", "least_change_taken_as_resolved": "57%"}, "Tauc gap": {"bar": "missed, with an error in a change of 23%, against a bar of 9% and 39% for predicting no change", "least_change_taken_as_resolved": "26%"}, "mean bond length": {"bar": "missed, with an error in a change of 2.7% among films, against a bar of 2% and 22% for predicting no change", "least_change_taken_as_resolved": "4%"}, "mean coordination number": {"bar": "missed, with an error in a change of 13% (15% among films), against a bar of 10% and 69% for predicting no change", "least_change_taken_as_resolved": "17%"}}}, "atoms_in_the_cell": {"Al": 37, "Nb": 3, "O": 63}, "density_g_per_cm3": 3.449, "youngs_modulus_gpa": 165.941, "mean_coordination": 4.8, "mean_bond_length_angstrom": 1.829, "formation_energy_ev_per_atom": -3.182, "static_dielectric_constant": 9.677, "refractive_index": 1.746, "tauc_gap_ev": 4.348, "bulk_modulus_gpa": 122.906, "shear_modulus_gpa": 65.076, "electronic_dielectric_constant": 2.987, "hse06_gap_between_levels_at_gamma_ev": 4.458, "failures": [], "structure_from_the_learned_potential": {"cubic_cell_side_angstrom": 10.323, "positions_angstrom": {"Al": [[1.106, 5.072, 6.271], [8.492, 3.917, 2.117], [3.674, 9.982, 4.365], [1.873, 6.339, 0.756], [3.207, 0.517, 1.44], [8.97, 3.554, 7.404], [4.583, 2.644, 8.582], [8.404, 6.435, 6.865], [1.372, 8.109, 5.71], [10.083, 6.472, 3.812], [2.044, 2.351, 5.579], [3.57, 7.184, 8.418], [1.36, 8.528, 2.867], [9.422, 5.068, 9.606], [5.861, 3.569, 3.715], [3.842, 4.953, 2.839], [4.192, 4.666, 6.123], [9.769, 1.954, 9.858], [4.464, 5.335, 10.252], [8.389, 1.127, 1.88], [7.289, 1.044, 8.364], [9.83, 1.414, 4.405], [4.685, 10.1, 9.065], [4.879, 1.379, 6.133], [1.753, 4.272, 9.154], [0.747, 7.355, 8.501], [8.811, 9.031, 3.096], [2.19, 1.336, 8.449], [7.441, 1.944, 5.481], [5.67, 10.051, 1.774], [9.02, 7.017, 1.022], [5.672, 2.715, 0.923], [6.2, 7.599, 0.177], [8.906, 9.268, 9.946], [1.52, 9.506, 10.178], [6.88, 6.468, 3.229], [8.765, 4.248, 4.783]], "Nb": [[1.209, 3.332, 2.293], [8.991, 9.387, 6.486], [5.462, 7.906, 6.195]], "O": [[6.089, 6.828, 1.739], [7.276, 10.054, 2.401], [8.536, 5.157, 0.814], [9.739, 2.653, 1.403], [3.396, 1.3, 5.044], [2.285, 7.727, 9.89], [6.542, 1.065, 6.766], [8.636, 0.652, 0.177], [0.888, 0.962, 9.642], [1.478, 4.508, 0.702], [8.481, 2.289, 8.536], [5.9, 2.075, 4.59], [4.715, 4.764, 4.427], [9.557, 0.38, 3.049], [0.013, 3.584, 9.177], [1.051, 6.406, 5.151], [7.086, 7.604, 6.991], [5.176, 6.684, 9.448], [3.943, 0.98, 7.745], [4.175, 9.825, 2.706], [1.117, 6.874, 2.269], [3.095, 5.466, 9.138], [7.249, 4.668, 3.398], [4.961, 9.648, 5.506], [3.126, 0.064, 9.926], [7.686, 3.58, 6.13], [2.265, 4.435, 3.295], [4.959, 3.739, 2.203], [9.508, 8.731, 1.341], [1.806, 9.667, 1.622], [8.494, 5.172, 8.103], [8.115, 9.066, 4.914], [7.906, 7.729, 10.084], [2.325, 2.017, 1.773], [7.276, 2.587, 1.637], [10.114, 3.925, 6.056], [4.857, 3.237, 6.927], [3.572, 5.893, 1.389], [0.992, 2.261, 4.144], [8.162, 9.833, 8.264], [0.042, 6.492, 10.092], [2.847, 2.882, 9.04], [5.924, 7.178, 4.547], [5.226, 3.77, 9.903], [2.111, 7.769, 7.324], [4.355, 6.347, 6.756], [9.843, 4.664, 3.24], [8.508, 7.061, 2.814], [1.351, 1.737, 7.004], [5.566, 9.254, 0.185], [2.527, 4.071, 6.0], [2.422, 8.757, 4.369], [0.448, 9.598, 6.118], [8.968, 1.053, 5.901], [8.705, 6.003, 5.185], [5.805, 1.338, 9.27], [4.869, 1.246, 1.298], [10.303, 8.304, 3.934], [8.526, 2.576, 3.975], [0.171, 8.923, 9.208], [9.682, 7.58, 7.219], [4.611, 8.667, 7.979], [0.958, 5.51, 7.964]]}}, "structure_relaxed_by_dft": {"cubic_cell_side_angstrom": 10.323, "positions_angstrom": {"Al": [[1.108, 5.072, 6.274], [8.49, 3.913, 2.12], [3.676, 9.981, 4.366], [1.871, 6.346, 0.757], [3.201, 0.524, 1.438], [8.977, 3.553, 7.412], [4.585, 2.643, 8.577], [8.406, 6.434, 6.862], [1.369, 8.108, 5.707], [10.088, 6.471, 3.807], [2.045, 2.349, 5.579], [3.57, 7.182, 8.422], [1.354, 8.532, 2.866], [9.422, 5.072, 9.608], [5.866, 3.559, 3.702], [3.855, 4.964, 2.832], [4.193, 4.661, 6.114], [9.77, 1.96, 9.87], [4.469, 5.334, 10.246], [8.39, 1.125, 1.884], [7.288, 1.042, 8.377], [9.83, 1.417, 4.408], [4.681, 10.099, 9.061], [4.881, 1.373, 6.133], [1.754, 4.273, 9.156], [0.746, 7.356, 8.496], [8.809, 9.029, 3.101], [2.191, 1.331, 8.453], [7.438, 1.947, 5.49], [5.665, 10.046, 1.776], [9.027, 7.02, 1.027], [5.672, 2.71, 0.913], [6.201, 7.599, 0.179], [8.905, 9.272, 9.948], [1.51, 9.51, 10.176], [6.882, 6.464, 3.231], [8.767, 4.25, 4.787]], "Nb": [[1.21, 3.348, 2.297], [8.993, 9.387, 6.489], [5.464, 7.903, 6.199]], "O": [[6.091, 6.831, 1.742], [7.275, 10.045, 2.4], [8.545, 5.159, 0.821], [9.735, 2.65, 1.405], [3.397, 1.3, 5.042], [2.281, 7.728, 9.883], [6.544, 1.07, 6.777], [8.631, 0.655, 0.177], [0.884, 0.964, 9.647], [1.467, 4.514, 0.7], [8.485, 2.286, 8.539], [5.901, 2.07, 4.591], [4.721, 4.753, 4.421], [9.55, 0.38, 3.058], [0.011, 3.586, 9.175], [1.048, 6.404, 5.152], [7.095, 7.61, 6.998], [5.177, 6.689, 9.448], [3.947, 0.981, 7.745], [4.171, 9.817, 2.706], [1.102, 6.875, 2.267], [3.1, 5.465, 9.135], [7.255, 4.668, 3.399], [4.961, 9.65, 5.51], [3.121, 0.067, 9.919], [7.69, 3.583, 6.135], [2.276, 4.454, 3.287], [4.964, 3.742, 2.193], [9.512, 8.737, 1.341], [1.806, 9.669, 1.623], [8.496, 5.173, 8.105], [8.115, 9.055, 4.915], [7.906, 7.731, 10.091], [2.318, 2.025, 1.767], [7.273, 2.585, 1.643], [10.113, 3.928, 6.061], [4.855, 3.237, 6.922], [3.568, 5.894, 1.377], [0.991, 2.266, 4.148], [8.158, 9.832, 8.272], [0.042, 6.497, 10.092], [2.847, 2.88, 9.042], [5.935, 7.168, 4.558], [5.229, 3.769, 9.892], [2.112, 7.764, 7.32], [4.357, 6.343, 6.747], [9.851, 4.659, 3.24], [8.51, 7.061, 2.815], [1.355, 1.724, 7.003], [5.563, 9.256, 0.181], [2.525, 4.068, 5.99], [2.419, 8.759, 4.367], [0.448, 9.594, 6.119], [8.963, 1.051, 5.902], [8.709, 6.006, 5.18], [5.801, 1.343, 9.278], [4.864, 1.244, 1.298], [10.304, 8.302, 3.936], [8.529, 2.584, 3.977], [0.166, 8.925, 9.201], [9.687, 7.574, 7.217], [4.607, 8.666, 7.975], [0.962, 5.508, 7.968]]}}, "run_times": ["melt and quench on the learned potential PET-MAD-S 1.6 (with VASP's single points, to correct its pressure), 6 runs (97 to 103 atoms): 5,702 to 8,240 s each on 4 vCPUs (AMD EPYC).", "r²SCAN+rVV10 relaxation in VASP, 6 runs (97 to 103 atoms): 170 to 728 s each on 16 vCPUs (AMD EPYC, Intel Xeon).", "r²SCAN response to a field in VASP, 4 runs (97 to 103 atoms): 521 to 1,518 s each on 16 vCPUs (AMD EPYC, Intel Xeon).", "r²SCAN+rVV10 force constants in VASP, 4 runs (97 to 103 atoms): 473 to 520 s each on 16 vCPUs (AMD EPYC, Intel Xeon).", "r²SCAN+rVV10 elastic constants in VASP, 6 runs (97 to 103 atoms): 620 to 890 s each on 16 vCPUs (AMD EPYC, Intel Xeon).", "HSE06 levels in VASP, 4 runs (97 to 103 atoms): 73 to 123 s each on 16 vCPUs (AMD EPYC, Intel Xeon).", "r²SCAN optical spectrum in VASP, 4 runs (97 to 103 atoms): 399 to 665 s each on 16 vCPUs (AMD EPYC, Intel Xeon)."]}